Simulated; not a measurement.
{"material": "amorphous SiO₂/largely crystalline HfO₂ with an oxide layer of 75% Al and 25% Sn", "family": "dipole layers between amorphous silica and largely crystalline hafnia", "design": {"dopant": "Sn", "codopant": "Al", "share": 75}, "added_cations_1e14_per_cm2": {"Al": 5.44, "Sn": 1.81}, "method": "Learned potentials made this structure. NEP89 quenched the two films, and PET-MAD relaxed them, and then, with every mass set to 25 u, melted the middle of the stack at 5000 K, held it at 3200 K for 4.5 ps, cooled it to 1400 K in 9 ps and then to 100 K, and relaxed it. r²SCAN at 500 eV (PAW, Γ point, dipole correction) then relaxed it for up to 12 steps, towards 0.12 eV/Å. Atoms tagged 0 stayed where the potentials put them, and those tagged 2 moved as one body. The undoped stacks' and crystalline oxides' values were calculated beforehand in the DFT code, with the same PAW files. A threshold shift is the vacuum step of a blank, which is the same stack with a layer of HfO₂, less this stack's.", "check_against_measurements": "This method missed its check: for six elements, differences between mean shifts were 0.32 V off, where 0.25 was allowed and predicting no change gives 0.44. That supports a large change's direction, and not its size. The other quantities are unchecked. Measured with Al alone, in other stacks: +40 mV for each 10¹⁴/cm² (Suarez-Segovia et al., IEEE Electron Device Letters), and +0.12 V for 0.56 nm of its oxide (Zheng et al., IEEE Transactions on Electron Devices, 2022). No measured shift was compared for Sn.", "limits": "There is no silicon channel, gate metal or fixed charge, and the layer was put at the interface by hand. The potentials have no explicit long-range electrostatics. PET-MAD's energies favour large dipoles more than r²SCAN's do, so it probably exaggerates differences between layers. The slab's free faces can set its gap. The melt's height is fixed by an assumed volume for each oxide, which the added thickness mostly repeats.", "note": "This is one small glass. Its step scatters from glass to glass by 0.6 to 1.2 V, depending on the layer, so only the mean of many is a prediction. A state's shares are as the DFT code divides it among the atoms, and another division would give other shares.", "zero_of_the_shifts": "The blank only adds HfO₂ to HfO₂, which should shift nothing, yet its vacuum step lies 0.26 ± 0.05 V from that of the stack with no layer, for an unknown cause. So the zero of these shifts is unsure by about that much, and those from the blank were mostly more negative than the measured ones. This layer's mean shift is negative from the blank and positive from the stack with no layer, so the calculation doesn't show which way it moves a threshold.", "threshold_shift_of_all_cells_V": {"mean": -0.05, "standard_error": 0.076, "cells": 117, "mean_from_the_stack_with_no_layer": 0.253}, "r2SCAN": {"vacuum_step_hafnia_less_silica_eV": -2.508, "slab_gap_eV": 3.101, "highest_filled_state_shares": {"O": 0.96, "Si": 0.03, "Hf": 0.0, "Al": 0.01, "Sn": 0.0}, "lowest_empty_state_shares": {"O": 0.42, "Si": 0.0, "Hf": 0.54, "Al": 0.01, "Sn": 0.02}, "threshold_shift_V": 0.948, "largest_force_left_eV_per_angstrom": 0.086, "dopants": {"Al": {"effective_coordination_number": 4.19, "oxygen_bond_angstrom": 1.794, "share_of_its_oxygens_on_Si": 0.55, "share_of_its_oxygens_on_Hf": 0.45}, "Sn": {"effective_coordination_number": 4.41, "oxygen_bond_angstrom": 1.998, "share_of_its_oxygens_on_Si": 0.3, "share_of_its_oxygens_on_Hf": 0.6}}, "Si_O_Si_bridges": 39, "oxygens_on_one_Si": 18, "O_O_bonds": 0}, "structure_from_the_learned_potentials": {"cell_angstrom": [10.5, 10.5, 29.0], "elements": "O O Si O O O O Si Si O O Si O O O Si O O Si Si Si O O Si O O O Si O O Si Si O O O O O Si Si O O O Si Si O O Si O O Si O O O O O O O O O Si O Si Si O O O O Si Si O O Si O Hf O Hf O Hf Hf O O Hf Hf O O O O Hf O O O O O O O Hf O Hf O Hf O Hf O O Hf O O Hf O O O Hf O Hf O O O O O Hf O O O Hf O O O O Hf Hf O Hf Hf Hf O O O Hf O O O O O Hf Al O O Al O O O O O O Al O Al O O O Sn Al O Al Sn", "tags": "011101000101001110010010000011001100010010101110111010100001101011110111112211121121222211222112111112122111222222221111121112121221121222211222111111111111111111111", "positions_angstrom": [[2.293, 9.936, 7.42], [6.664, 3.059, 16.504], [5.548, 8.161, 12.149], [2.636, 5.811, 10.802], [10.026, 10.475, 7.625], [5.547, 5.648, 15.505], [7.614, 9.796, 6.316], [3.198, 8.731, 6.825], [0.568, 2.601, 8.893], [4.521, 1.448, 12.541], [9.346, 1.275, 5.528], [3.926, 0.164, 11.742], [1.461, 1.271, 8.9], [9.196, 4.045, 5.659], [1.59, 1.535, 15.252], [6.627, 6.632, 9.954], [4.564, 9.359, 12.506], [6.15, 9.936, 8.472], [1.002, 10.329, 8.319], [3.04, 2.405, 15.105], [3.392, 6.002, 7.702], [3.493, 7.612, 7.978], [9.138, 7.142, 12.677], [0.441, 7.893, 6.025], [5.853, 1.203, 6.51], [0.282, 7.858, 7.667], [1.754, 5.787, 7.768], [6.083, 5.442, 6.967], [5.488, 7.626, 10.618], [4.654, 0.223, 10.312], [0.398, 6.431, 8.477], [9.341, 2.633, 6.449], [8.028, 7.545, 10.145], [3.666, 3.43, 11.038], [2.081, 8.043, 5.753], [0.166, 2.857, 7.351], [4.703, 9.292, 6.344], [2.915, 4.405, 9.995], [6.062, 10.117, 6.855], [10.09, 9.16, 5.444], [9.025, 1.31, 12.654], [6.029, 2.026, 8.971], [1.04, 10.475, 15.546], [9.2, 10.286, 6.22], [0.877, 9.374, 9.6], [1.507, 3.778, 9.521], [8.542, 8.148, 11.556], [9.614, 5.577, 7.881], [9.708, 9.304, 11.82], [4.213, 3.033, 12.504], [9.817, 2.319, 9.876], [6.267, 6.156, 8.41], [6.911, 0.496, 15.026], [4.55, 5.86, 6.5], [2.343, 0.044, 11.726], [10.116, 6.56, 5.513], [7.469, 5.895, 6.194], [5.995, 3.833, 6.971], [8.076, 2.392, 7.428], [6.095, 0.55, 9.653], [7.398, 0.528, 10.598], [9.087, 5.544, 6.305], [6.978, 4.319, 12.222], [3.85, 4.76, 8.671], [1.299, 7.872, 12.089], [5.326, 7.009, 13.248], [6.787, 5.533, 11.135], [1.226, 6.376, 11.39], [6.465, 2.39, 7.453], [7.88, 4.668, 13.619], [0.294, 6.552, 10.056], [5.088, 7.089, 14.882], [3.264, 4.757, 19.691], [5.907, 1.234, 16.517], [4.646, 0.507, 21.547], [8.138, 1.769, 23.126], [4.919, 7.479, 17.96], [1.365, 6.155, 19.18], [9.84, 5.577, 13.936], [6.384, 2.92, 23.554], [4.25, 1.448, 15.455], [7.249, 4.794, 15.732], [9.884, 4.354, 22.023], [9.314, 4.255, 19.788], [4.645, 5.757, 21.541], [9.891, 0.478, 23.5], [1.135, 0.512, 21.542], [4.64, 7.016, 23.123], [0.278, 4.335, 15.037], [1.24, 4.432, 18.169], [9.894, 8.17, 23.553], [8.141, 8.485, 21.739], [4.643, 8.484, 21.734], [9.266, 2.99, 16.779], [6.304, 4.643, 19.87], [4.639, 1.769, 23.126], [4.792, 2.167, 18.226], [1.054, 0.916, 19.53], [9.744, 1.697, 19.075], [3.057, 3.203, 18.427], [5.529, 3.9, 12.859], [1.136, 1.77, 23.124], [1.842, 7.128, 17.381], [1.135, 3.236, 21.733], [1.137, 7.02, 23.119], [3.015, 7.314, 19.629], [8.47, 6.456, 15.484], [8.311, 6.003, 19.44], [6.395, 0.479, 23.497], [4.638, 3.231, 21.731], [2.887, 5.727, 23.485], [9.891, 9.606, 22.026], [8.134, 5.762, 21.542], [2.886, 4.35, 22.02], [8.135, 3.235, 21.735], [1.13, 5.76, 21.539], [3.123, 3.212, 13.71], [2.836, 9.962, 19.48], [7.415, 1.123, 18.101], [9.038, 10.406, 18.125], [2.874, 1.945, 19.98], [2.888, 8.167, 23.551], [4.933, 9.995, 17.715], [4.575, 0.617, 19.472], [1.585, 1.853, 17.828], [6.389, 5.727, 23.499], [10.262, 9.789, 19.602], [6.388, 8.169, 23.556], [4.945, 6.126, 19.57], [6.394, 9.602, 22.028], [8.146, 0.511, 21.544], [3.232, 8.549, 17.992], [8.259, 3.056, 18.41], [6.387, 4.354, 22.025], [2.075, 9.401, 16.293], [9.886, 2.921, 23.553], [2.888, 0.478, 23.493], [8.14, 7.017, 23.127], [2.887, 2.918, 23.551], [3.552, 7.4, 15.247], [10.263, 0.081, 16.585], [1.14, 8.486, 21.729], [9.885, 5.728, 23.495], [2.891, 9.602, 22.026], [1.889, 7.618, 15.652], [6.142, 8.189, 15.412], [7.819, 5.078, 17.72], [6.247, 8.681, 18.467], [2.82, 3.506, 16.305], [0.521, 7.201, 14.656], [6.689, 7.268, 19.583], [10.056, 6.894, 19.26], [8.821, 9.009, 14.538], [0.574, 5.328, 12.404], [7.846, 8.098, 15.735], [0.758, 9.839, 14.112], [10.338, 8.444, 13.534], [7.792, 8.821, 17.464], [7.146, 8.828, 12.291], [7.622, 3.194, 11.367], [0.685, 3.258, 16.582], [8.578, 1.83, 10.988], [6.145, 9.818, 19.887], [1.072, 9.464, 11.264], [7.963, 10.497, 13.499]]}, "structure_after_r2SCAN": {"cell_angstrom": [10.5, 10.5, 29.0], "elements": "O O Si O O O O Si Si O O Si O O O Si O O Si Si Si O O Si O O O Si O O Si Si O O O O O Si Si O O O Si Si O O Si O O Si O O O O O O O O O Si O Si Si O O O O Si Si O O Si O Hf O Hf O Hf Hf O O Hf Hf O O O O Hf O O O O O O O Hf O Hf O Hf O Hf O O Hf O O Hf O O O Hf O Hf O O O O O Hf O O O Hf O O O O Hf Hf O Hf Hf Hf O O O Hf O O O O O Hf Al O O Al O O O O O O Al O Al O O O Sn Al O Al Sn", "tags": "011101000101001110010010000011001100010010101110111010100001101011110111112211121121222211222112111112122111222222221111121112121221121222211222111111111111111111111", "positions_angstrom": [[2.293, 9.936, 7.42], [6.524, 2.927, 16.231], [5.459, 8.105, 12.054], [2.644, 5.82, 10.78], [10.026, 10.475, 7.625], [5.435, 5.558, 15.344], [7.614, 9.796, 6.316], [3.198, 8.731, 6.825], [0.568, 2.601, 8.893], [4.58, 1.42, 12.438], [9.346, 1.275, 5.528], [3.901, 0.148, 11.686], [1.461, 1.271, 8.9], [9.196, 4.045, 5.659], [1.455, 1.44, 15.029], [6.584, 6.629, 9.914], [4.525, 9.334, 12.433], [6.15, 9.936, 8.472], [1.002, 10.329, 8.319], [2.927, 2.27, 14.907], [3.392, 6.002, 7.702], [3.493, 7.612, 7.978], [9.096, 7.046, 12.52], [0.441, 7.893, 6.025], [5.853, 1.203, 6.51], [0.282, 7.858, 7.667], [1.754, 5.787, 7.768], [6.083, 5.442, 6.967], [5.406, 7.598, 10.52], [4.58, 0.2, 10.232], [0.398, 6.431, 8.477], [9.341, 2.633, 6.449], [7.979, 7.528, 10.019], [3.681, 3.401, 10.948], [2.081, 8.043, 5.753], [0.166, 2.857, 7.351], [4.703, 9.292, 6.344], [2.9, 4.409, 9.97], [6.062, 10.117, 6.855], [10.09, 9.16, 5.444], [9.046, 1.341, 12.567], [6.029, 2.026, 8.971], [0.928, 10.375, 15.341], [9.2, 10.286, 6.22], [0.876, 9.396, 9.618], [1.484, 3.791, 9.525], [8.476, 8.072, 11.443], [9.614, 5.577, 7.881], [9.587, 9.269, 11.73], [4.204, 2.986, 12.404], [9.801, 2.319, 9.848], [6.267, 6.156, 8.41], [6.808, 0.425, 14.714], [4.55, 5.86, 6.5], [2.318, 0.076, 11.733], [10.116, 6.56, 5.513], [7.469, 5.895, 6.194], [5.995, 3.833, 6.971], [8.076, 2.392, 7.428], [6.044, 0.547, 9.645], [7.312, 0.503, 10.669], [9.087, 5.544, 6.305], [6.924, 4.272, 12.106], [3.85, 4.76, 8.671], [1.238, 7.87, 12.052], [5.138, 6.927, 13.102], [6.759, 5.559, 11.119], [1.224, 6.371, 11.354], [6.465, 2.39, 7.453], [7.862, 4.546, 13.47], [0.271, 6.55, 10.047], [4.984, 7.006, 14.739], [3.174, 4.555, 19.436], [5.807, 1.086, 16.229], [4.578, 0.294, 21.236], [8.07, 1.556, 22.815], [4.882, 7.275, 17.678], [1.3, 5.977, 18.927], [9.782, 5.48, 13.801], [6.316, 2.707, 23.244], [4.094, 1.257, 15.244], [7.134, 4.671, 15.508], [9.816, 4.141, 21.713], [9.244, 4.087, 19.505], [4.578, 5.543, 21.231], [9.823, 0.265, 23.19], [1.067, 0.299, 21.232], [4.572, 6.803, 22.812], [0.23, 4.259, 14.903], [1.138, 4.252, 17.955], [9.826, 7.956, 23.242], [8.074, 8.272, 21.429], [4.575, 8.27, 21.424], [9.143, 2.806, 16.522], [6.241, 4.402, 19.562], [4.571, 1.556, 22.815], [4.703, 1.99, 17.968], [0.968, 0.693, 19.234], [9.643, 1.517, 18.829], [2.969, 3.007, 18.18], [5.496, 3.874, 12.802], [1.068, 1.556, 22.814], [1.71, 6.984, 17.157], [1.067, 3.023, 21.423], [1.07, 6.806, 22.809], [2.995, 7.103, 19.338], [8.355, 6.356, 15.276], [8.269, 5.847, 19.156], [6.327, 0.265, 23.187], [4.57, 3.017, 21.42], [2.82, 5.514, 23.175], [9.823, 9.393, 21.716], [8.066, 5.549, 21.232], [2.819, 4.136, 21.71], [8.068, 3.022, 21.425], [1.062, 5.547, 21.229], [3.052, 3.118, 13.546], [2.762, 9.744, 19.185], [7.292, 0.977, 17.836], [8.909, 10.256, 17.897], [2.781, 1.719, 19.704], [2.82, 7.954, 23.241], [4.864, 9.809, 17.431], [4.495, 0.417, 19.17], [1.48, 1.684, 17.569], [6.321, 5.514, 23.188], [10.142, 9.598, 19.349], [6.32, 7.955, 23.246], [4.891, 5.909, 19.264], [6.326, 9.389, 21.718], [8.078, 0.298, 21.234], [3.188, 8.341, 17.698], [8.146, 2.895, 18.165], [6.319, 4.14, 21.715], [1.95, 9.3, 16.09], [9.818, 2.707, 23.242], [2.82, 0.264, 23.183], [8.072, 6.803, 22.816], [2.819, 2.705, 23.24], [3.469, 7.352, 15.185], [10.151, -0.042, 16.375], [1.073, 8.273, 21.418], [9.817, 5.515, 23.185], [2.824, 9.389, 21.716], [1.768, 7.532, 15.462], [6.056, 8.111, 15.202], [7.759, 4.918, 17.454], [6.176, 8.479, 18.194], [2.738, 3.362, 16.108], [0.386, 7.129, 14.529], [6.613, 7.06, 19.329], [10.001, 6.738, 19.031], [8.725, 8.959, 14.344], [0.593, 5.292, 12.344], [7.762, 8.001, 15.491], [0.664, 9.759, 13.895], [10.227, 8.352, 13.395], [7.719, 8.651, 17.229], [7.069, 8.698, 12.198], [7.513, 3.162, 11.194], [0.562, 3.096, 16.381], [8.552, 1.836, 10.924], [6.08, 9.613, 19.592], [1.035, 9.498, 11.286], [7.928, 10.451, 13.218]]}, "run_times": ["melt and quench of 2 cells with the learned potential PET-MAD, 64 runs (165 atoms): 2,051 to 6,573 s each on 4 vCPUs (AMD EPYC, Intel Xeon).", "r²SCAN relaxation, 127 runs (165 atoms): 98 to 1,062 s each on 16 vCPUs (AMD EPYC, Intel Xeon).", "HSE06 single point, 3 runs (165 atoms): 389 to 684 s each on 16 vCPUs (AMD EPYC)."]}